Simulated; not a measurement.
{"formula": "KCu(HSeO3)2Cl", "space_group": "P2/c", "property": "Bader charges", "method": {"name": "r²SCAN+U (U = 3 eV on Cu), with Bader's analysis of the density", "program": "our DFT code", "known_error": "In our tests on over 100 crystals, our DFT code's and VASP's mean charges of an element differed by 0.01 e in the median, and by about 0.3 e at most, in perchlorates, where our DFT code's match a calculation with all the electrons."}, "notes": ["A Bader charge is not an oxidation state: in a salt it's usually smaller, and in an alloy it also counts how the atoms share the space.", "Our own script averages the atoms' charges, and gives any maximum of the density on a bond between two like atoms of a non-metal or metalloid to those atoms.", "The remaining notes are on the crystal's structure and ground state.", "In our tests on ten oxides and oxychlorides of divalent Cu, the gap in r²SCAN with a U missed measured ones by 0.4 eV on average, and was from 1.0 too narrow to 0.4 too wide.", "r²SCAN+U can choose the wrong magnetic order, or give one to a crystal that really has none."], "structure": {"cell": {"a": 6.254, "b": 5.872, "c": 10.516, "beta": 100.81}, "sites": [["K", "2e", 0, 0.163, 0.25], ["Cu", "2f", 0.5, 0.5058, 0.25], ["H", "4g", 0.0716, 0.3372, 0.594], ["Se", "4g", 0.297, 0.3024, 0.9812], ["Cl", "2f", 0.5, 0.9435, 0.25], ["O", "4g", 0.0332, 0.2062, 0.9157], ["O", "4g", 0.2374, 0.4436, 0.1125], ["O", "4g", 0.3173, 0.4727, 0.382]], "relaxed_in": "r²SCAN+U (U = 3 eV on Cu)", "starting_structure": "a calculated one from the Open Quantum Materials Database"}, "values": {"mean_charges_e": {"K": 0.89, "Cu": 1.25, "H": 0.65, "Se": 2.08, "Cl": -0.76, "O": -1.14}, "mean_basin_volumes_Å3": {"K": 19.7, "Cu": 10.2, "H": 1.5, "Se": 15.6, "Cl": 32.5, "O": 15.3}}, "ground_state": {"method": "r²SCAN+U", "program": "our DFT code", "energy_above_hull_meV_per_atom": 0, "magnetic_order": "antiferromagnetic"}, "run_times": {"this_property": ["Our DFT code, r²SCAN+U single point with Bader charges (26 atoms, 120 k-points, spin-polarised): 1.7 min on 16 vCPUs (Intel Xeon)."]}}